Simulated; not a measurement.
{"material": "amorphous Hf₀.₆Y₀.₄O₁.₈ on SiGe₃", "family": "amorphous insulators on silicon, germanium and other cubic channels", "design": {"channel": "SiGe3", "host": "Hf", "guest": "Y", "share": 0.4, "nitrogen": 0}, "what": "one periodic stack of amorphous Hf₀.₆Y₀.₄O₁.₈ and SiGe₃(001), with two interfaces", "formula": "Hf24Y16Ge64O88Si24", "method": "A stack is periodic, with two abrupt interfaces on SiGe₃(001), and has no native oxide, interlayer, hydrogen or fixed charge. The insulator has just enough extra anions to take the electrons of the faces' cut bonds. The channel is an unstrained, ordered cell of eight atoms, and not a random alloy. The insulator was melted and quenched between the faces by the learned potential PET-MAD, with every mass set to 25 u, under restraints that keep the channel whole, its back bonds free of anions, the anions apart and the film unpolarised. Then r²SCAN relaxed it for up to about eight steps at one k-point, with the channel's inner planes held, and lined up the two sides by the potentials at their atoms. The insulator's edges are medians over 6 cells of the glass alone, which PET-MAD quenched and r²SCAN relaxed. They are from PBE0 with 1/ε∞ of exact exchange, in one snapshot of PET-MAD's zero-point and 300 K vibrations. The channel's edges are HSE06's at r²SCAN's lattice, with the valence edge raised as spin–orbit coupling raises r²SCAN's. The code is our DFT code, but for the channel's lattice and spin–orbit shift and the glass's ε∞, which are VASP's.", "check_against_measurements": {"summary": "This method failed its check, against internal photoemission from one group on 12 channels and photoemission from seven groups on silicon. Between channels, a change in the insulator's conduction edge over the channel's valence edge was 0.68 eV off (root mean square), where 0.5 was allowed and predicting no change gives 0.70. A change of insulator was 0.69 eV off for electrons, against 0.64, and 0.87 for holes, against 0.92. Without silica, both were about twice as far off as predicting no change. Against internal photoemission, the conduction edges of insulators other than silica lay 0.5 eV too low on silicon, on average, and 0.5 eV too high on germanium. Barriers for holes were 0.7 eV too high on average, and Al₂O₃'s and HfO₂'s on silicon 0.9 to 2.3 eV too high. Nine of the alloy channels weren't compared, SiGe among them. The channel's gap, which the barrier for electrons subtracts, is unchecked, as are the density, the permittivity and the bonds.", "properties": {}}, "caveats": ["The potential feels no long-range field, and it sets where the ions near the interface end up, and so the interface's dipole. Melting eight pairs again in r²SCAN moved their mean barriers by up to 0.7 eV, and the standard errors leave that out.", "A stack has a gap if r²SCAN gives it over 0.3 eV at its one k-point. The others are averaged in, and the mean is unsound if they are the majority.", "By our own rule, a cell is partly crystallised if its cations' strongest Bragg peak is over half a perfect crystal's. Glassy ones have 0.15 to 0.4 of it, and some lie between.", "The hybrid's gaps of these glasses can miss those of real films by about 2 eV either way. Silica's is 9.9 eV against a measured 8.9 (Afanas'ev and Stesmans, 2000)."], "this_stack": {"electron_barrier_ev": 2.56, "hole_barrier_ev": 2.845, "r2scan_gap_at_one_k_point_ev": 0.406}, "mean_of_all_stacks": {"electron_barrier_ev": 2.504, "hole_barrier_ev": 2.902, "percent_with_a_gap": 90.0}, "partly_crystallised": false, "strongest_bragg_peak_of_the_cations": 0.252, "mean_atom_of_the_channel_faces": {"bonds_to_insulator_anions": 2.0, "bonds_to_insulator_cations": 0.0, "bonds_along_the_face": 0.0, "share_with_under_four_bonds": 0.062}, "largest_force_left_ev_angstrom": 0.12, "quench_ps": 14.1, "structure_from_learned_potential": {"lattice_angstrom": [[11.229, 0.0, 0.0], [0.0, 11.229, 0.0], [0.0, 0.0, 30.155]], "sites_fractional": [["Ge", 0.9908, 0.9842, 0.4818], ["Ge", 0.2648, 0.2607, 0.4571], ["Ge", 0.0307, 0.5129, 0.4703], ["Ge", 0.2291, 0.7436, 0.4725], ["Ge", 0.5201, 0.0107, 0.4459], ["Ge", 0.7312, 0.2312, 0.4561], ["Ge", 0.4832, 0.4756, 0.4731], ["Ge", 0.7695, 0.767, 0.4647], ["Ge", 0.3718, 0.1258, 0.4093], ["Ge", 0.3743, 0.6277, 0.4257], ["Ge", 0.8878, 0.1117, 0.4205], ["Ge", 0.8824, 0.6209, 0.4216], ["Si", 0.1301, 0.3837, 0.4161], ["Si", 0.1188, 0.8792, 0.4221], ["Si", 0.6229, 0.3845, 0.4181], ["Si", 0.6449, 0.8721, 0.4112], ["Si", 0.2425, 0.9924, 0.3726], ["Si", 0.2551, 0.5062, 0.3736], ["Si", 0.7587, 0.0044, 0.3702], ["Si", 0.7528, 0.502, 0.3743], ["Ge", 0.0013, 0.2526, 0.3742], ["Ge", 0.0032, 0.7512, 0.3742], ["Ge", 0.504, 0.2584, 0.3705], ["Ge", 0.5013, 0.7478, 0.3745], ["Ge", 0.1264, 0.1236, 0.3258], ["Ge", 0.3736, 0.3764, 0.3258], ["Ge", 0.1264, 0.6236, 0.3258], ["Ge", 0.3736, 0.8764, 0.3258], ["Ge", 0.6264, 0.1236, 0.3258], ["Ge", 0.8736, 0.3764, 0.3258], ["Ge", 0.6264, 0.6236, 0.3258], ["Ge", 0.8736, 0.8764, 0.3258], ["Ge", 0.0014, 0.9986, 0.2782], ["Ge", 0.2486, 0.2514, 0.2782], ["Ge", 0.0014, 0.4986, 0.2782], ["Ge", 0.2486, 0.7514, 0.2782], ["Ge", 0.5014, 0.9986, 0.2782], ["Ge", 0.7486, 0.2514, 0.2782], ["Ge", 0.5014, 0.4986, 0.2782], ["Ge", 0.7486, 0.7514, 0.2782], ["Ge", 0.3736, 0.1236, 0.2317], ["Ge", 0.3736, 0.6236, 0.2317], ["Ge", 0.8736, 0.1236, 0.2317], ["Ge", 0.8736, 0.6236, 0.2317], ["Si", 0.1264, 0.3764, 0.2317], ["Si", 0.1264, 0.8764, 0.2317], ["Si", 0.6264, 0.3764, 0.2317], ["Si", 0.6264, 0.8764, 0.2317], ["Si", 0.2486, 0.9986, 0.1862], ["Si", 0.2486, 0.4986, 0.1862], ["Si", 0.7486, 0.9986, 0.1862], ["Si", 0.7486, 0.4986, 0.1862], ["Ge", 0.0014, 0.2514, 0.1862], ["Ge", 0.0014, 0.7514, 0.1862], ["Ge", 0.5014, 0.2514, 0.1862], ["Ge", 0.5014, 0.7514, 0.1862], ["Ge", 0.1264, 0.1236, 0.1396], ["Ge", 0.3736, 0.3764, 0.1396], ["Ge", 0.1264, 0.6236, 0.1396], ["Ge", 0.3736, 0.8764, 0.1396], ["Ge", 0.6264, 0.1236, 0.1396], ["Ge", 0.8736, 0.3764, 0.1396], ["Ge", 0.6264, 0.6236, 0.1396], ["Ge", 0.8736, 0.8764, 0.1396], ["Ge", 0.9995, 0.0038, 0.0907], ["Ge", 0.2514, 0.2504, 0.0898], ["Ge", 0.0034, 0.4983, 0.0884], ["Ge", 0.2471, 0.753, 0.0908], ["Ge", 0.5029, 0.9946, 0.0918], ["Ge", 0.7578, 0.2453, 0.0905], ["Ge", 0.4999, 0.4954, 0.0926], ["Ge", 0.7583, 0.7448, 0.0924], ["Ge", 0.376, 0.1151, 0.0439], ["Ge", 0.3694, 0.6176, 0.0468], ["Ge", 0.8715, 0.1144, 0.0381], ["Ge", 0.8775, 0.6255, 0.04], ["Si", 0.1297, 0.3748, 0.0411], ["Si", 0.1276, 0.8853, 0.045], ["Si", 0.6287, 0.3712, 0.0484], ["Si", 0.6353, 0.8698, 0.0492], ["Si", 0.2291, 0.0222, 0.9969], ["Si", 0.266, 0.488, 0.997], ["Si", 0.7403, 0.9738, 0.9942], ["Si", 0.7212, 0.5123, 0.0029], ["Ge", 0.0212, 0.2353, 0.9897], ["Ge", 0.9908, 0.7849, 0.9943], ["Ge", 0.5396, 0.2125, 0.0033], ["Ge", 0.5225, 0.7273, 0.0074], ["Y", 0.6852, 0.609, 0.5705], ["O", 0.1261, 0.5921, 0.7228], ["Y", 0.2657, 0.7536, 0.9299], ["O", 0.0714, 0.2653, 0.582], ["O", 0.9568, 0.8801, 0.7134], ["O", 0.7704, 0.5216, 0.8361], ["O", 0.2622, 0.4467, 0.8746], ["O", 0.0911, 0.2993, 0.836], ["O", 0.0077, 0.5203, 0.7959], ["O", 0.6034, 0.2212, 0.8648], ["O", 0.0177, 0.2855, 0.9327], ["O", 0.6142, 0.1232, 0.4725], ["Hf", 0.1761, 0.6194, 0.7868], ["O", 0.3254, 0.2109, 0.8796], ["O", 0.2455, 0.1834, 0.6381], ["Y", 0.0937, 0.4553, 0.9091], ["Y", 0.8034, 0.7805, 0.682], ["Hf", 0.6333, 0.0974, 0.9114], ["O", 0.2883, 0.5755, 0.6066], ["Hf", 0.8561, 0.9127, 0.9045], ["O", 0.1556, 0.7895, 0.7693], ["O", 0.2106, 0.4124, 0.7709], ["O", 0.8986, 0.8138, 0.8466], ["O", 0.0109, 0.0385, 0.795], ["O", 0.5205, 0.4987, 0.5294], ["Hf", 0.929, 0.6315, 0.8386], ["O", 0.8956, 0.2937, 0.6452], ["Hf", 0.5678, 0.8112, 0.899], ["O", 0.752, 0.5944, 0.7019], ["O", 0.1375, 0.1255, 0.9824], ["O", 0.4347, 0.9184, 0.4792], ["O", 0.3789, 0.2079, 0.786], ["Hf", 0.4847, 0.5881, 0.8349], ["Hf", 0.5988, 0.8933, 0.6132], ["O", 0.824, 0.4876, 0.595], ["O", 0.8831, 0.2496, 0.7999], ["Hf", 0.7338, 0.8279, 0.8079], ["O", 0.8768, 0.8678, 0.4859], ["O", 0.7679, 0.1525, 0.5884], ["O", 0.1018, 0.4285, 0.6494], ["Hf", 0.8149, 0.1256, 0.6504], ["O", 0.1969, 0.5658, 0.9587], ["O", 0.7198, 0.7644, 0.6115], ["O", 0.4654, 0.7895, 0.9578], ["Hf", 0.3184, 0.0438, 0.7619], ["O", 0.993, 0.0812, 0.6553], ["O", 0.826, 0.6869, 0.7831], ["Y", 0.1089, 0.7692, 0.6953], ["O", 0.6227, 0.6118, 0.9862], ["O", 0.2822, 0.9671, 0.9512], ["O", 0.4272, 0.6971, 0.8845], ["Hf", 0.4346, 0.4475, 0.5919], ["O", 0.4006, 0.3955, 0.6569], ["Hf", 0.012, 0.0409, 0.7299], ["O", 0.9986, 0.4436, 0.5213], ["O", 0.6576, 0.103, 0.9851], ["Y", 0.0987, 0.8856, 0.8316], ["O", 0.0084, 0.9914, 0.887], ["Y", 0.5998, 0.162, 0.5472], ["Y", 0.898, 0.4992, 0.6643], ["Hf", 0.5435, 0.2588, 0.8062], ["O", 0.5684, 0.5017, 0.8902], ["O", 0.8664, 0.4004, 0.7347], ["O", 0.4469, 0.8132, 0.5877], ["O", 0.1053, 0.6727, 0.8469], ["Y", 0.9612, 0.1633, 0.8618], ["O", 0.2459, 0.038, 0.8234], ["Hf", 0.2431, 0.1827, 0.5624], ["O", 0.4067, 0.1032, 0.7059], ["O", 0.3522, 0.6373, 0.7946], ["O", 0.4393, 0.9212, 0.7613], ["O", 0.1837, 0.1922, 0.4998], ["Hf", 0.3913, 0.7027, 0.637], ["O", 0.1405, 0.6158, 0.4926], ["Hf", 0.319, 0.0293, 0.8862], ["O", 0.3804, 0.3547, 0.478], ["Y", 0.2564, 0.4693, 0.6965], ["O", 0.5391, 0.3019, 0.5931], ["O", 0.8711, 0.8952, 0.9762], ["O", 0.5194, 0.2195, 0.9446], ["O", 0.5824, 0.969, 0.5537], ["O", 0.4905, 0.985, 0.89], ["O", 0.2512, 0.8672, 0.8758], ["Hf", 0.0201, 0.3511, 0.7742], ["O", 0.5202, 0.8162, 0.6737], ["Hf", 0.7377, 0.5413, 0.9022], ["O", 0.4433, 0.4034, 0.8268], ["O", 0.6805, 0.9264, 0.9438], ["Hf", 0.2706, 0.321, 0.8269], ["O", 0.6478, 0.3657, 0.7698], ["O", 0.7507, 0.2813, 0.511], ["O", 0.5266, 0.5897, 0.6139], ["Hf", 0.7403, 0.5314, 0.7639], ["O", 0.2668, 0.8119, 0.5217], ["O", 0.3613, 0.4008, 0.9743], ["Y", 0.4782, 0.7354, 0.7417], ["O", 0.6344, 0.1307, 0.7725], ["O", 0.6721, 0.2083, 0.6857], ["Hf", 0.767, 0.2402, 0.7476], ["Hf", 0.3912, 0.9369, 0.5431], ["O", 0.812, 0.0987, 0.9061], ["O", 0.2549, 0.0065, 0.585], ["Hf", 0.0738, 0.2429, 0.6512], ["Y", 0.4346, 0.3658, 0.9094], ["O", 0.4017, 0.1249, 0.5377], ["O", 0.1934, 0.0068, 0.7139], ["O", 0.0688, 0.2407, 0.7226], ["O", 0.5765, 0.5903, 0.7738], ["O", 0.2625, 0.8336, 0.6531], ["Y", 0.1405, 0.4726, 0.5767], ["O", 0.5888, 0.7511, 0.8319], ["O", 0.7062, 0.9378, 0.8617], ["O", 0.7652, 0.4461, 0.9582], ["O", 0.3631, 0.6329, 0.6981], ["O", 0.2901, 0.3597, 0.5656], ["Y", 0.8761, 0.3167, 0.5662], ["Y", 0.4929, 0.2326, 0.6584], ["O", 0.9275, 0.5462, 0.897], ["O", 0.0572, 0.7751, 0.9422], ["O", 0.6808, 0.855, 0.7466], ["O", 0.7182, 0.9691, 0.6585], ["O", 0.96, 0.6821, 0.6588], ["Y", 0.5886, 0.0058, 0.716], ["Hf", 0.304, 0.0105, 0.6514], ["O", 0.8437, 0.0978, 0.7215], ["O", 0.7011, 0.6875, 0.506], ["O", 0.7281, 0.7177, 0.9053], ["O", 0.4777, 0.0393, 0.6319]]}, "structure_after_r2scan": {"lattice_angstrom": [[11.229, 0.0, 0.0], [0.0, 11.229, 0.0], [0.0, 0.0, 30.155]], "sites_fractional": [["Ge", 0.9807, 0.9744, 0.4867], ["Ge", 0.2579, 0.2574, 0.4577], ["Ge", 0.0185, 0.509, 0.4687], ["Ge", 0.2129, 0.7403, 0.4725], ["Ge", 0.5116, 0.0036, 0.4477], ["Ge", 0.7198, 0.2261, 0.4579], ["Ge", 0.4733, 0.4694, 0.474], ["Ge", 0.7597, 0.763, 0.466], ["Ge", 0.3662, 0.122, 0.4105], ["Ge", 0.3687, 0.6269, 0.4261], ["Ge", 0.886, 0.1087, 0.4223], ["Ge", 0.8741, 0.6206, 0.4212], ["Si", 0.1258, 0.3814, 0.4164], ["Si", 0.109, 0.8804, 0.421], ["Si", 0.6172, 0.3812, 0.4176], ["Si", 0.6393, 0.8702, 0.4123], ["Si", 0.2391, 0.9898, 0.3724], ["Si", 0.2519, 0.504, 0.3742], ["Si", 0.7565, 0.0025, 0.3719], ["Si", 0.7486, 0.4991, 0.374], ["Ge", 0.9979, 0.2495, 0.3745], ["Ge", 0.9994, 0.7488, 0.3742], ["Ge", 0.4992, 0.2538, 0.3712], ["Ge", 0.4984, 0.7461, 0.3746], ["Ge", 0.1264, 0.1236, 0.3258], ["Ge", 0.3736, 0.3764, 0.3258], ["Ge", 0.1264, 0.6236, 0.3258], ["Ge", 0.3736, 0.8764, 0.3258], ["Ge", 0.6264, 0.1236, 0.3258], ["Ge", 0.8736, 0.3764, 0.3258], ["Ge", 0.6264, 0.6236, 0.3258], ["Ge", 0.8736, 0.8764, 0.3258], ["Ge", 0.0014, 0.9986, 0.2782], ["Ge", 0.2486, 0.2514, 0.2782], ["Ge", 0.0014, 0.4986, 0.2782], ["Ge", 0.2486, 0.7514, 0.2782], ["Ge", 0.5014, 0.9986, 0.2782], ["Ge", 0.7486, 0.2514, 0.2782], ["Ge", 0.5014, 0.4986, 0.2782], ["Ge", 0.7486, 0.7514, 0.2782], ["Ge", 0.3736, 0.1236, 0.2317], ["Ge", 0.3736, 0.6236, 0.2317], ["Ge", 0.8736, 0.1236, 0.2317], ["Ge", 0.8736, 0.6236, 0.2317], ["Si", 0.1264, 0.3764, 0.2317], ["Si", 0.1264, 0.8764, 0.2317], ["Si", 0.6264, 0.3764, 0.2317], ["Si", 0.6264, 0.8764, 0.2317], ["Si", 0.2486, 0.9986, 0.1862], ["Si", 0.2486, 0.4986, 0.1862], ["Si", 0.7486, 0.9986, 0.1862], ["Si", 0.7486, 0.4986, 0.1862], ["Ge", 0.0014, 0.2514, 0.1862], ["Ge", 0.0014, 0.7514, 0.1862], ["Ge", 0.5014, 0.2514, 0.1862], ["Ge", 0.5014, 0.7514, 0.1862], ["Ge", 0.1264, 0.1236, 0.1396], ["Ge", 0.3736, 0.3764, 0.1396], ["Ge", 0.1264, 0.6236, 0.1396], ["Ge", 0.3736, 0.8764, 0.1396], ["Ge", 0.6264, 0.1236, 0.1396], ["Ge", 0.8736, 0.3764, 0.1396], ["Ge", 0.6264, 0.6236, 0.1396], ["Ge", 0.8736, 0.8764, 0.1396], ["Ge", 0.9954, 0.0068, 0.0908], ["Ge", 0.2536, 0.25, 0.0923], ["Ge", 0.0013, 0.5018, 0.0908], ["Ge", 0.2443, 0.7554, 0.0915], ["Ge", 0.501, 0.9965, 0.0922], ["Ge", 0.7572, 0.2439, 0.0908], ["Ge", 0.5008, 0.4959, 0.0947], ["Ge", 0.7557, 0.7462, 0.0929], ["Ge", 0.3728, 0.1174, 0.0441], ["Ge", 0.373, 0.6213, 0.0502], ["Ge", 0.8711, 0.1192, 0.0362], ["Ge", 0.8718, 0.6226, 0.0408], ["Si", 0.1349, 0.3814, 0.0479], ["Si", 0.12, 0.8856, 0.0448], ["Si", 0.6256, 0.3701, 0.0502], ["Si", 0.6342, 0.8739, 0.0496], ["Si", 0.2183, 0.0302, 0.9994], ["Si", 0.2757, 0.4846, 0.0034], ["Si", 0.7319, 0.9805, 0.9939], ["Si", 0.7144, 0.5103, 0.0046], ["Ge", 0.0258, 0.2552, 0.9985], ["Ge", 0.9797, 0.7802, 0.9957], ["Ge", 0.5302, 0.2217, 0.0036], ["Ge", 0.5218, 0.7307, 0.0096], ["Y", 0.6596, 0.6066, 0.5709], ["O", 0.0707, 0.5652, 0.7253], ["Y", 0.2645, 0.7575, 0.9367], ["O", 0.0445, 0.2577, 0.5795], ["O", 0.9305, 0.8642, 0.7119], ["O", 0.7271, 0.5251, 0.8377], ["O", 0.2155, 0.4401, 0.8793], ["O", 0.0676, 0.2661, 0.8247], ["O", 0.9753, 0.506, 0.8018], ["O", 0.5756, 0.219, 0.8637], ["O", 0.0183, 0.3407, 0.9499], ["O", 0.6045, 0.1173, 0.4741], ["Hf", 0.142, 0.6052, 0.7889], ["O", 0.2959, 0.2075, 0.8829], ["O", 0.222, 0.1864, 0.6374], ["Y", 0.0684, 0.5091, 0.9207], ["Y", 0.7701, 0.7743, 0.6816], ["Hf", 0.6134, 0.1021, 0.9112], ["O", 0.2626, 0.5807, 0.6007], ["Hf", 0.829, 0.9134, 0.9028], ["O", 0.1271, 0.7731, 0.7674], ["O", 0.1892, 0.4204, 0.7754], ["O", 0.8677, 0.8092, 0.8465], ["O", 0.978, 0.0178, 0.7925], ["O", 0.5023, 0.4992, 0.5308], ["Hf", 0.8915, 0.6259, 0.8386], ["O", 0.8687, 0.2908, 0.6447], ["Hf", 0.5456, 0.8166, 0.8983], ["O", 0.719, 0.5906, 0.7006], ["O", 0.1311, 0.1368, 0.9843], ["O", 0.425, 0.9142, 0.4816], ["O", 0.3448, 0.2064, 0.7907], ["Hf", 0.4585, 0.5895, 0.8366], ["Hf", 0.5679, 0.8891, 0.6154], ["O", 0.7972, 0.4856, 0.595], ["O", 0.8533, 0.2452, 0.7945], ["Hf", 0.7055, 0.8266, 0.8067], ["O", 0.8646, 0.8639, 0.4889], ["O", 0.7424, 0.1528, 0.5877], ["O", 0.0723, 0.4311, 0.6433], ["Hf", 0.7859, 0.1237, 0.6497], ["O", 0.2251, 0.5654, 0.9626], ["O", 0.6895, 0.7617, 0.6122], ["O", 0.4595, 0.791, 0.9603], ["Hf", 0.2859, 0.0481, 0.7625], ["O", 0.9681, 0.08, 0.6562], ["O", 0.7931, 0.6816, 0.7823], ["Y", 0.0823, 0.7435, 0.6944], ["O", 0.6195, 0.6139, 0.9888], ["O", 0.2688, 0.9703, 0.9543], ["O", 0.4036, 0.7039, 0.886], ["Hf", 0.4055, 0.4487, 0.5916], ["O", 0.366, 0.4001, 0.657], ["Hf", 0.9792, 0.0212, 0.7265], ["O", 0.9756, 0.4427, 0.5192], ["O", 0.6484, 0.1098, 0.9859], ["Y", 0.0781, 0.8713, 0.8327], ["O", 0.9862, 0.9808, 0.8858], ["Y", 0.5749, 0.1654, 0.5473], ["Y", 0.8715, 0.4951, 0.6645], ["Hf", 0.5102, 0.2612, 0.8069], ["O", 0.5312, 0.5055, 0.895], ["O", 0.8314, 0.4008, 0.7338], ["O", 0.4153, 0.8131, 0.5891], ["O", 0.0712, 0.6672, 0.8474], ["Y", 0.9337, 0.1413, 0.8485], ["O", 0.2203, 0.0238, 0.8244], ["Hf", 0.2175, 0.1835, 0.5618], ["O", 0.3736, 0.1154, 0.7091], ["O", 0.3177, 0.6352, 0.8], ["O", 0.4027, 0.9205, 0.7592], ["O", 0.1666, 0.1911, 0.4981], ["Hf", 0.3592, 0.6994, 0.6371], ["O", 0.1247, 0.6137, 0.4928], ["Hf", 0.292, 0.0267, 0.8875], ["O", 0.3771, 0.3448, 0.4802], ["Y", 0.2109, 0.4494, 0.6983], ["O", 0.5064, 0.2999, 0.594], ["O", 0.8636, 0.8892, 0.9733], ["O", 0.5103, 0.23, 0.9451], ["O", 0.5539, 0.9737, 0.5582], ["O", 0.4651, 0.989, 0.8932], ["O", 0.2198, 0.8635, 0.8821], ["Hf", 0.9904, 0.352, 0.7703], ["O", 0.4891, 0.802, 0.6755], ["Hf", 0.7029, 0.5433, 0.9051], ["O", 0.4122, 0.4044, 0.8315], ["O", 0.6687, 0.9345, 0.9445], ["Hf", 0.2358, 0.3209, 0.8309], ["O", 0.6127, 0.3679, 0.7696], ["O", 0.7255, 0.2848, 0.5119], ["O", 0.4972, 0.5887, 0.6155], ["Hf", 0.7014, 0.5317, 0.7622], ["O", 0.2419, 0.8159, 0.5209], ["O", 0.3676, 0.3877, 0.9844], ["Y", 0.4225, 0.7298, 0.7425], ["O", 0.5991, 0.1341, 0.7708], ["O", 0.6415, 0.205, 0.6837], ["Hf", 0.73, 0.2416, 0.745], ["Hf", 0.3664, 0.9374, 0.5436], ["O", 0.7914, 0.0999, 0.9009], ["O", 0.2295, 0.0071, 0.5858], ["Hf", 0.0467, 0.2429, 0.6481], ["Y", 0.3994, 0.3666, 0.9129], ["O", 0.3772, 0.1238, 0.5382], ["O", 0.1615, 0.0142, 0.7145], ["O", 0.0657, 0.2772, 0.7157], ["O", 0.5382, 0.5939, 0.7724], ["O", 0.2314, 0.8339, 0.6543], ["Y", 0.1147, 0.478, 0.5735], ["O", 0.562, 0.7506, 0.8319], ["O", 0.6767, 0.9365, 0.861], ["O", 0.7462, 0.4438, 0.9588], ["O", 0.2995, 0.6331, 0.6981], ["O", 0.2625, 0.36, 0.5645], ["Y", 0.8519, 0.3174, 0.5657], ["Y", 0.4568, 0.235, 0.659], ["O", 0.8887, 0.5559, 0.8986], ["O", 0.0544, 0.7269, 0.9484], ["O", 0.6591, 0.8637, 0.7464], ["O", 0.6894, 0.967, 0.6592], ["O", 0.9286, 0.6767, 0.6573], ["Y", 0.5511, 0.0031, 0.7155], ["Hf", 0.2703, 0.0097, 0.6523], ["O", 0.8234, 0.1058, 0.7205], ["O", 0.6877, 0.686, 0.5072], ["O", 0.6973, 0.7203, 0.9073], ["O", 0.4477, 0.029, 0.6397]]}, "definitions": "The barrier for holes is the channel's valence edge less the insulator's, and that for electrons is the insulator's conduction edge less the channel's. By our own rule, the glass's valence edge passes over one filled level for every 20 anions, which in oxides usually puts it 0.2 to 0.7 eV under the highest, and with nitrogen can put it further. Its conduction edge passes over up to as many empty levels that are spread over fewer than ten atoms.", "run_times": ["r²SCAN and HSE06 on the channel's crystal in our DFT code (8 atoms): 227 s on 16 vCPUs (AMD EPYC).", "melt, quench and vibrations of the glass with PET-MAD, 6 runs (98 atoms): 840 to 2,574 s each on 4 vCPUs (AMD EPYC, Intel Xeon).", "r²SCAN relaxation of the glass in our DFT code, 6 runs (98 atoms): 110 to 1,325 s each on 16 vCPUs (AMD EPYC, Intel Xeon).", "levels of the glass in our DFT code, once with HSE06 and twice with dielectric-dependent PBE0, 6 runs (98 atoms): 412 to 1,794 s each on 16 vCPUs (AMD EPYC, Intel Xeon).", "melt and quench of the insulator on the channel with PET-MAD, 10 runs (216 atoms): 558 to 993 s each on 16 vCPUs (AMD EPYC, Intel Xeon).", "r²SCAN relaxation of the stack in our DFT code, 10 runs (216 atoms): 238 to 813 s each on 16 vCPUs (AMD EPYC, Intel Xeon)."]}